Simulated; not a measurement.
{"formula": "Hf2CoZn", "space_group": "P4/mmm", "property": "relaxed structure and formation energy", "method": {"name": "r²SCAN", "program": "dft", "known_error": "On magnetic metals in our tests, it missed measured formation enthalpies by 0.08 eV per atom and volumes by 2% on average. Its competing phases and elements may have used any of our builds. Put on one zero, their energies agreed within 0.13 meV per atom in nine of ten, but about one magnetic run in fifty ended in another state."}, "notes": ["A learned potential took the relaxation's first steps, and DFT finished it. No distortion of lower symmetry was looked for, except any that an order of spins or orbitals brings, so the crystal may be unstable against one.", "The values with spin–orbit coupling rest on a further run, with no atom moved and the spins started along c. All the others leave it out.", "The hull is built from a list of measured and predicted phases of these elements, in the same method. Most of those were relaxed by a learned potential and then loosely by DFT, which in a few left the potential's cell as it was.", "In our tests the cohesive energies of 22 transition metals missed by 0.4 eV per atom on average, and a compound carries its elements' errors in proportion.", "The states at the Fermi level are averaged over about 0.1 eV.", "The formation energy is relative to hcp Hf, ferromagnetic fcc Co (lower in r²SCAN than its usual form) and hcp Zn.", "Our list of phases has no other structure of this formula, so none was compared.", "r²SCAN puts the magnetic metals Cr, Fe and Co too low in energy beside many of their compounds, so one that has been made can seem unstable, most of all where that element is among its competing phases. In our tests, the formation energies of CoSb, Co₂P, Zr₂Co, HfCo₂, FeGe, FeSi and Cr₃Si lay about 0.1 to 0.2 eV per atom above measured ones, but those of Pt's alloys with Cr or Fe (CrPt₃, FePt, FePt₃ and Fe₃Pt) lay about as far below.", "r²SCAN can give a metal moments that are too large, or that the real one lacks, and can choose the wrong order."], "structure": {"cell": {"a": 3.21, "c": 6.54}, "sites": [["Hf", "2g", 0, 0, 0.2391], ["Co", "1c", 0.5, 0.5, 0], ["Zn", "1d", 0.5, 0.5, 0.5]], "relaxed_in": "r²SCAN", "before_relaxation": {"source": "a calculated one from the Alexandria database", "space_group": "P4/mmm", "cell": {"a": 3.219, "c": 6.493}, "sites": [["Hf", "2g", 0, 0, 0.2344], ["Co", "1c", 0.5, 0.5, 0], ["Zn", "1d", 0.5, 0.5, 0.5]]}}, "values": {"formation_energy_eV_per_atom": -0.3, "energy_above_hull_meV_per_atom": 29, "cohesive_energy_eV_per_atom": 5.03, "band_gap_eV": 0.0, "states_at_fermi_level_per_eV_per_atom": 0.81, "unenhanced_sommerfeld_coefficient_mJ_per_K2_per_mol_of_atoms": 1.92, "density_g_per_cm3": 11.86, "volume_Å3_per_atom": 16.85, "magnetic_order": "antiferromagnetic", "kind_of_order_is_decided_in_this_method": true, "net_moment_μB_per_formula_unit": 0.0, "formation_energy_with_spin_orbit_eV_per_atom": -0.303, "band_gap_with_spin_orbit_eV": 0.0, "states_at_fermi_level_with_spin_orbit_per_eV_per_atom": 0.84, "dimensions_of_bonding": 3, "is_polar": false, "nearest_neighbours_Å": {"Hf–Co": 2.76, "Hf–Zn": 2.84}, "neighbours": {"Hf": "4 Co at 2.76 Å, 4 Zn at 2.84 Å and 6 Hf (1 at 3.13, 4 at 3.21 and 1 at 3.41 Å)", "Co": "8 Hf at 2.76 Å, 4 Co at 3.21 Å and 2 Zn at 3.27 Å", "Zn": "8 Hf at 2.84 Å, 4 Zn at 3.21 Å and 2 Co at 3.27 Å"}, "lowest_mixture_of_other_formulas": [{"formula": "HfCo", "space_group": "Pm-3m", "share_of_atoms": 0.5, "formation_energy_eV_per_atom": -0.412, "structure_is_from": "the Materials Project"}, {"formula": "Hf6Zn7", "space_group": "R-3m", "share_of_atoms": 0.406, "formation_energy_eV_per_atom": -0.256, "structure_is_from": "OQMD"}, {"formula": "Hf2Zn", "space_group": "I4/mmm", "share_of_atoms": 0.094, "formation_energy_eV_per_atom": -0.202, "structure_is_from": "the Materials Project"}], "energy_above_that_mixture_meV_per_atom": 29}, "run_times": {"relaxation_and_ground_state": ["The learned potential PET-OMat, first guess at the structure, which DFT may not use (4 atoms): 12 s on 4 vCPUs (AMD EPYC).", "r²SCAN single point, 9 runs: from 8 s (4 atoms, 486 k-points, light settings) to 24 s (8 atoms, 256 k-points, spin-polarised, light settings) on 4 vCPUs (AMD EPYC), summing to 2.3 min.", "r²SCAN single point, 3 runs (spin-polarised): from 15 s (16 atoms, 128 k-points, light settings) to 70 s (16 atoms, 864 k-points) on 16 vCPUs (AMD EPYC), summing to 1.8 min.", "r²SCAN relaxation (4 atoms, 512 k-points, spin-polarised, 6 steps): 23 s on 4 vCPUs (AMD EPYC).", "r²SCAN relaxation, 4 runs (spin-polarised): from 18 s (4 atoms, 3,456 k-points, 5 steps) to 1.9 min (16 atoms, 864 k-points, 4 steps) on 16 vCPUs (AMD EPYC), summing to 3.0 min.", "r²SCAN single point with band energies (8 atoms, 1,728 k-points, bands at 175 k-points, spin-polarised): 38 s on 16 vCPUs (Intel Xeon).", "r²SCAN single point with density of states (8 atoms, 243 k-points, 1,944-point k-mesh for the density of states, spin-polarised): 20 s on 16 vCPUs (AMD EPYC).", "r²SCAN+SOC single point with density of states (8 atoms, 243 k-points, 1,944-point k-mesh for the density of states): 48 s on 16 vCPUs (AMD EPYC).", "Together these used 1.9 vCPU-hours."]}}